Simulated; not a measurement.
{"formula": "Tl2PaPuS4", "space_group": "P2/m", "property": "Bader charges", "method": {"name": "r²SCAN+rVV10, with Bader's analysis of the density", "program": "our DFT code", "known_error": "In our tests on over 100 crystals, our DFT code's and VASP's mean charges of an element differed by 0.01 e in the median, and by about 0.3 e at most, in perchlorates, where our DFT code's match a calculation with all the electrons."}, "notes": ["A Bader charge is not an oxidation state: in a salt it's usually smaller, and in an alloy it also counts how the atoms share the space.", "Our own script averages the atoms' charges, and gives any maximum of the density on a bond between two like atoms of a non-metal or metalloid to those atoms.", "Electrons between the atoms, as in an electride, count as an atom's unless the density has a maximum there.", "The values leave out spin–orbit coupling.", "The remaining notes are on the crystal's structure and ground state.", "Few compounds of Pa have been made, so a missing competing phase is likelier than usual.", "A partly filled 5f shell has several states in r²SCAN, and a calculation can end in one that is up to 0.1 eV per atom above the lowest, with another gap and another ranking of the magnetic orders.", "The ground state's moments on protactinium and plutonium are the spins alone, without the orbital moments that spin–orbit coupling brings. The real moments on protactinium and plutonium, and their order, may be quite different, or they may vanish.", "r²SCAN puts the filled 5f levels of protactinium and plutonium too high and the empty ones too low, which can close a gap.", "r²SCAN+rVV10 can give a metal moments that are too large, or that the real one lacks, and can choose the wrong order."], "caution": "The crystal's structure or ground state is in some doubt; see the notes after the results.", "values": {"mean_charges_e": {"Tl": 0.57, "Pa": 2.1, "Pu": 1.66, "S": -1.23}, "mean_basin_volumes_Å3": {"Tl": 30.2, "Pa": 20.6, "Pu": 21.0, "S": 27.7}}, "structure": {"cell": {"a": 7.014, "b": 4.031, "c": 7.873, "beta": 107.11}, "sites": [["Tl", "1a", 0, 0, 0], ["Tl", "1e", 0.5, 0.5, 0], ["Pa", "1f", 0, 0.5, 0.5], ["Pu", "1g", 0.5, 0, 0.5], ["S", "2m", 0.2266, 0, 0.7015], ["S", "2n", 0.2564, 0.5, 0.2973]], "relaxed_in": "r²SCAN+rVV10", "starting_structure": "a calculated one from the Alexandria database"}, "ground_state": {"method": "r²SCAN+rVV10", "program": "our DFT code", "energy_above_hull_meV_per_atom": 92, "magnetic_order": "antiferromagnetic", "kind_of_order_is_decided_in_this_method": false}, "notes_on_the_results": {"notes": ["The remaining notes are on the crystal's structure and ground state.", "The magnetic order is undecided, since the lowest states are too close to rank with confidence.", "Spin–orbit coupling takes the ground state's density of states at the Fermi level from 0.30 to 0.42 per eV per atom."]}, "run_times": {"this_property": ["Our DFT code, r²SCAN+rVV10 single point with Bader charges (16 atoms, 216 k-points, spin-polarised): 4.2 min on 16 vCPUs (Intel Xeon)."]}}